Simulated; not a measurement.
{"formula": "Fe6NiIr", "space_group": "Cmmm", "property": "optical response and colour of a metal", "method": {"name": "r²SCAN", "program": "dft", "known_error": "In our tests on 21 metals, its reflectance near 633 nm missed the measured one by 4 percentage points in the median, but by 19 to 28 in copper, TiN and AuAl₂, and in an earlier test by 38 in VN."}, "notes": ["The spectrum is that of independent particles, without local fields or spin–orbit coupling. The free electrons' damping isn't calculated, but taken as 0.1 eV. The transitions between bands are smeared by 0.1 eV, and their lifetimes, which would smooth peaks and dips, are left out.", "A reflectance is a flat surface's at normal incidence, and the colour is that of its mirror reflection in daylight. They and ε are means over polarisations. The film is free-standing and has that mean ε, and the sunlight is AM1.5G. The sphere is far smaller than the wavelength, and a value for a range is a mean over photon energy. The dip is the lowest clear local minimum from 390 to 750 nm, and its place is only rough.", "These are the figures of the magnetic order that is given, and can change much with that order. The plasma energy and colour can be far off if the moments are false.", "The lowest plasmon is taken as the first energy at which ε₁ rises through zero with an ε₂ under 2, or under 5 if that zero is sharp. The strongest peak of energy loss can lie far higher. Over 8 eV ε₁ often grazes zero, so the plasmon can be many eV wide, and another zero could have counted. Its energy hasn't been tested against measurement.", "The remaining notes are on the crystal's structure and ground state.", "r²SCAN puts the magnetic metals Cr, Fe and Co too low in energy beside many of their compounds, so one that has been made can seem unstable, most of all where that element is among its competing phases.", "The magnetic orders were compared without spin–orbit coupling, which is strong on Ir, and can change which is lowest.", "r²SCAN can give a metal moments that are too large, or that the real one lacks, and can choose the wrong order."], "structure": {"cell": {"a": 5.753, "b": 8.255, "c": 4.113}, "sites": [["Fe", "4e", 0.25, 0.25, 0], ["Fe", "4h", 0.2433, 0, 0.5], ["Fe", "4j", 0, 0.2495, 0.5], ["Ni", "2a", 0, 0, 0], ["Ir", "2b", 0.5, 0, 0]], "relaxed_in": "r²SCAN", "starting_structure": "a calculated one from the Alexandria database"}, "values": {"unscreened_plasma_energy_of_free_electrons_eV": 4.9, "least_unscreened_plasma_energy_over_polarisations_eV": 4.59, "polarisation_of_plasmon_and_onset": "along a", "lowest_plasmon_eV": 15.37, "interband_onset_eV": null, "reflectance_percent": {"450 nm": 53, "550 nm": 55, "633 nm": 56, "650 nm": 57}, "permittivity_at_633_nm": {"ε1": -2.3, "ε2": 21}, "dip_in_reflectance": {"wavelength_nm": 400, "reflectance_percent": 51}, "interband_ε2": {"0.5 eV": 80, "0.75 eV": 63, "1 eV": 37, "1.25 eV": 32, "1.5 eV": 24, "2 eV": 20, "3 eV": 16, "5 eV": 6.5}, "plasmonic_quality_−ε1/ε2_at_633_nm": 0.11, "colour_CIELAB": {"L*": 79, "a*": 0, "b*": 3, "C*": 3}, "sunlight_absorbed_by_an_opaque_piece_percent": 37, "daylight_through_a_10_nm_film_percent": 22, "width_of_hyperbolic_range_eV": 0.0, "absorption_of_a_small_sphere_in_water_um2_per_um3": {"400 to 700 nm": 14, "700 to 1350 nm": 4.9}, "mean_interband_ε2_from_800_to_2500_nm": 46}, "ground_state": {"method": "r²SCAN", "program": "dft", "energy_above_hull_meV_per_atom": 21, "magnetic_order": "ferromagnetic"}, "notes_on_the_results": {"notes": ["The free electrons' plasma energy is 4.90 eV (5.2 along a, 4.6 along b and 4.9 along c). The plasmon is given for light polarised along a, where the crystal conducts best. That polarisation's ε₁ first rises through zero at 7.87 eV, but with an ε₂ of 3.2 that is too damped to count as a plasmon. With such a loss a zero counts only if its width is under a fifth of its energy, and this one's width is 2.26 eV. The lowest zero that is sharp, or has little loss, is the plasmon at 15.37 eV.", "For light polarised along a, the ε₂ of the transitions between bands is already over 1 at 0.3 eV, the lowest energy that is looked at, so no onset is given. A clear window, in which it stays under 1 just above the plasmon, is looked for only where the plasmon lies under 5 eV.", "The absorption of a small sphere of it in water has no strong, clear peak between 0.5 and 5 eV, but rises to 81 μm² per μm³ by 5 eV. The sphere's plasmon needs ε₁ near −3.5 and a small ε₂.", "From 7.46 eV to 8 eV, the highest that is looked at, ε₁ is negative for one polarisation and positive for another, and that is the widest of several such stretches. But to count as hyperbolic it has to be larger in size than ε₂ in both, and no such range is 0.05 eV wide. Within that stretch it comes nearest at 7.64 eV, where ε is −0.42 + 3.2i along a, 0.45 + 3.6i along b and 0.39 + 3.6i along c."]}, "run_times": {"this_property": ["r²SCAN single point with independent-particle optics (8 atoms, 864 k-points, 216-point k-mesh for the optics, 149 bands, k·p interpolation between the k-points, spin-polarised): 42 s on 16 vCPUs (AMD EPYC)."]}}